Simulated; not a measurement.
{"formula": "La6Ru2In", "space_group": "C2/m", "property": "Bader charges", "method": {"name": "r²SCAN, with Bader's analysis of the density", "program": "our DFT code", "known_error": "In our tests on over 100 crystals, our DFT code's and VASP's mean charges of an element differed by 0.01 e in the median, and by about 0.3 e at most, in perchlorates, where our DFT code's match a calculation with all the electrons."}, "notes": ["Sites are numbered by element in the order of the structure's list, and are given only where an element's atoms differ by 0.05 e or more.", "A Bader charge is not an oxidation state: in a salt it's usually smaller, and in an alloy it also counts how the atoms share the space.", "Our own script averages the atoms' charges, and gives any maximum of the density on a bond between two like atoms of a non-metal or metalloid to those atoms.", "Electrons between the atoms, as in an electride, count as an atom's unless the density has a maximum there."], "structure": {"cell": {"a": 10.775, "b": 5.264, "c": 9.424, "beta": 97.23}, "sites": [["La", "4i", 0.0728, 0, 0.3534], ["La", "4i", 0.3014, 0, 0.8779], ["La", "4i", 0.384, 0, 0.3385], ["Ru", "4i", 0.2715, 0, 0.6176], ["In", "2a", 0, 0, 0]], "relaxed_in": "r²SCAN", "starting_structure": "a calculated one from the Alexandria database"}, "values": {"mean_charges_e": {"La": 0.83, "Ru": -1.62, "In": -1.76}, "charges_of_unlike_sites_e": {"La1": 0.78, "La2": 0.89, "La3": 0.83}, "mean_basin_volumes_Å3": {"La": 27.4, "Ru": 27.1, "In": 46.5}}, "ground_state": {"method": "r²SCAN", "program": "our DFT code", "energy_above_hull_meV_per_atom": 60, "magnetic_order": "none"}, "run_times": {"this_property": ["Our DFT code, r²SCAN single point with Bader charges (9 atoms, 360 k-points): 19 s on 16 vCPUs (AMD EPYC)."]}}